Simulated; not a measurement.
{"formula": "CdAt2", "space_group": "R-3m", "property": "effective masses", "method": {"name": "r²SCAN+rVV10 without spin–orbit coupling or phonons, as the bare bands' conductivity masses, averaged over each edge's carriers at 300 K", "program": "The DFT code and BoltzTraP2 26.3.1", "known_error": "Without spin–orbit coupling, masses in compounds of Tl, Pb, Bi, Po or At can be far off, and in our tests on two lead chalcogenides were about four times the measured ones or more."}, "notes": ["A carrier's mass is the harmonic mean over directions.", "The distance to the next band is the least at one k-point, among the states within 0.1 eV of the edge.", "Spin–orbit coupling on its heavy atoms can change the masses markedly.", "Coordinates of k are in the reciprocal axes of the conventional cell.", "The remaining notes are on the crystal's structure and ground state.", "Nearly all the compounds of At from which the hull is built are copies of like elements' compounds, so a missing competing phase is likelier than usual.", "Spin–orbit coupling, left out unless a result names it, is strong in At. In our r²SCAN tests it raised four astatides' formation energies by 0.2 eV per At atom, lowered KAtF₄'s by as much, and narrowed the astatides' gaps by up to 0.9 eV.", "The gap in r²SCAN+rVV10 is typically 20 to 30% too narrow, by our tests.", "With spin–orbit coupling a gap in r²SCAN+rVV10 is usually too narrow, so it needn't be nearer the real one than the gap without."], "structure": {"cell": {"a": 4.351, "c": 21.255}, "sites": [["Cd", "3a", 0, 0, 0], ["At", "6c", 0, 0, 0.2492]], "relaxed_in": "r²SCAN+rVV10", "starting_structure": "a guess, made by putting other elements into another crystal's structure, with its cell estimated from like compounds, by learned potentials and a fit to DFT's volumes"}, "values": {"electron_mass_mₑ": 0.29, "electron_masses_by_direction_mₑ": {"in the ab plane": 0.28, "along c": 0.3}, "electron_density_of_states_mass_mₑ": 0.44, "effective_density_of_conduction_states_at_300_K_per_cm3": 7.3e+18, "conduction_bottom_at": "Γ", "distance_to_the_next_conduction_band_eV": 2.26, "hole_mass_mₑ": 0.87, "hole_masses_by_direction_mₑ": {"in the ab plane": 0.86, "along c": 0.89}, "hole_density_of_states_mass_mₑ": 5.6, "effective_density_of_valence_states_at_300_K_per_cm3": 3.3e+20, "valence_top_at": "near k = (0, 0.12, 1.19)", "distance_to_the_next_valence_band_eV": 0.0}, "ground_state": {"method": "r²SCAN+rVV10", "program": "dft", "energy_above_hull_meV_per_atom": 0, "magnetic_order": "none"}, "run_times": {"this_property": ["r²SCAN+rVV10 single point with band energies, 7 runs (3 atoms, 108 k-points): from 6 s (bands at 1 k-point) to 29 s (bands at 320 k-points) on 4 vCPUs, summing to 2.0 min.", "BoltzTraP2, band interpolation and Boltzmann transport (3 atoms, 6 bands, 815 irreducible k-points): 37 s on 4 vCPUs (Intel Xeon).", "Together these used 11 vCPU-minutes."]}}